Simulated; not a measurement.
{"formula": "CoSe", "space_group": "P6_3/mmc", "property": "surface energy and work function", "of": {"face": "(0 0 0 1)", "termination": "half a plane of Se, with Co at 1.29 Å beneath it as cut"}, "method": {"name": "r²SCAN on a slab", "program": "dft", "known_error": "In our r²SCAN tests on four faces of Fe and Ni, work functions were 0.25 to 1.0 eV too low, and Fe's mean surface energy matched measurement; other magnets' are untested."}, "notes": ["The slab was started in the crystal's magnetic order, and no other was tried at the face.", "The surface stress is rough: in our test on one face of a metal, it went from 0.8 to 1.9 N/m with the mesh and the thickness.", "The moments are sizes, for each element's outermost atoms, however deep those lie. Each is within a sphere whose radius is about 0.4 of its atom's shortest bond, so a change in that bond at the face changes the value by that alone.", "The cut leaves half of one plane on each side, and a face that ends in a whole plane can have very different values.", "The cut breaks 24.8 Co–Se (2.52 Å) and 8.3 Co–Co (2.59 Å) bonds per nm², for the two new faces together.", "The slab is bare and stoichiometric. A learned potential (PET-OMat) chose its cut and starting positions, from which r²SCAN relaxed it, with its middle held. A reconstruction may have been missed, and no other thickness was tried.", "The remaining notes are on the crystal's structure and ground state.", "A real form can lie above another if it is made at high pressure or temperature. DFT can also misrank two forms, as r²SCAN puts rutile above anatase, and hcp Co above bcc.", "A non-collinear magnetic order, of which none was calculated, may be lower.", "Without a U, r²SCAN can turn an insulating sulfide or selenide with moments into a metal, as r²SCAN did GaV₄S₈ in our tests, though most such metals had no gap in HSE06 either.", "r²SCAN can give a metal moments that are too large, or that the real one lacks, and can choose the wrong order."], "values": {"surface_energy_J_per_m2": 0.75, "work_function_eV": 5.26, "tensile_surface_stress_averaged_over_directions_N_per_m": 0.8, "outer_atoms_move_out_from_slab_middle_A": {"Se": 0.0}, "moment_within_spheres_of_topmost_atoms_μB": {"Co": 1.69}, "their_moment_within_spheres_in_the_crystal_μB": {"Co": 1.53}}, "structure": {"cell": {"a": 3.737, "c": 5.175}, "sites": [["Co", "2a", 0, 0, 0], ["Se", "2c", "1/3", "2/3", 0.25]], "relaxed_in": "r²SCAN", "starting_structure": "a calculated one from the Materials Project", "slab": {"atoms": 24, "thickness_A": 15.5, "surface_cell": {"a": 3.74, "b": 6.47, "gamma": 90.0}}}, "ground_state": {"method": "r²SCAN", "program": "dft", "energy_above_hull_meV_per_atom": 85, "magnetic_order": "ferromagnetic"}, "notes_on_the_results": {"notes": ["The remaining notes are on the crystal's structure and ground state.", "The crystal lies 85 meV per atom above another structure of this formula, one built by analogy with a form of MnSe, in space group F-43m."]}, "run_times": {"this_property": ["The learned potential PET-OMat, first guess at the structure, which DFT may not use (4 atoms): 10 s on 4 vCPUs (AMD EPYC).", "The learned potential PET-OMat, screening and relaxations of candidate slabs, 3 runs (at most 96 atoms): from 27 s (1 face) to 3.2 min (13 faces) on 16 vCPUs, summing to 4.2 min.", "r²SCAN relaxation in a fixed cell, 3 runs (spin-polarised, cell with vacuum): from 39 s (16 atoms, 70 k-points, 5 steps) to 4.8 min (32 atoms, 30 k-points, 11 steps) on 16 vCPUs (AMD EPYC), summing to 8.0 min.", "r²SCAN single point, 5 runs (spin-polarised): from 31 s (8 atoms, 1,755 k-points) to 2.1 min (32 atoms, 72 k-points, cell with vacuum) on 16 vCPUs (AMD EPYC), summing to 6.3 min.", "r²SCAN single point (4 atoms, 3,465 k-points, spin-polarised): 80 s on 4 vCPUs (AMD EPYC).", "Together these used 5.0 vCPU-hours.", "These runs were for 3 cuts of its faces together."]}}